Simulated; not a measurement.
{"property": "adsorption energy", "adsorbate": "InMe3", "adsorbate_name": "trimethylindium", "adsorbate_formula": "C3H9In", "surface": "bare bixbyite Y₂O₃(111)", "series": ["Adsorption of the compounds MMe3 on bare bixbyite Y₂O₃(111), changing the central atom M", "Adsorption of InMe3 on bare oxides, changing the oxide", "Adsorption of InMe3 on bixbyite Y₂O₃(111), changing how the surface is ended"], "definition": "The energy of the slab with one adsorbate, less those of the relaxed clean slab and the free adsorbate, so that a negative one means binding. It has no zero-point, thermal or spin–orbit term.", "method": "Plane-wave PAW DFT, with a dipole correction and Gaussian smearing of 0.01 eV, extrapolated to none. r²SCAN+rVV10 relaxed the slabs at a cutoff of 570 eV with the Γ point. rev-vdW-DF2, RPBE-D3, HSE06-D3 and ωB97M-V are self-consistent single points on those structures, at 510 eV (570 for ωB97M-V). D3 is the dftd3 library's, with zero damping for RPBE and Becke–Johnson damping for HSE06. The free adsorbate is in a box, at Γ, relaxed from a conformer that the learned potential OrbMol chose. The DFT code's cutoffs are the middle of a smooth edge, and its single points have its search for lower electronic states. The slab's runs have no spin, and that with the adsorbate was tested for a magnetic state.", "slab": "The slab was cut from the bulk crystal, with 3 trilayers, of which the lowest is held. Its back is bare and relaxed. Its cell has 72 O and 48 Y, and one adsorbate on one side, which is 0.52 per nm².", "search": "The learned potential PET-MAD with D3 and another learned potential proposed poses from 240 starts and 48 further moves. DFT took a few steps in 10 trials, and went on to relax 4. The search was for the whole molecule, and didn't look for its reactions, whose products may lie much lower. Starts were put in contact, so a barrier may lie between the gas and a structure here.", "known_errors": "Against 25 measured energies of small molecules on bare MgO, TiO₂ and ZnO, r²SCAN+rVV10 passed our check. It missed them by 0.12 eV on average (20% of their mean), always binding too strongly, and changes between like cases by 0.08 eV (23%). The other methods' errors in the energies were 9% in rev-vdW-DF2, 17% in RPBE-D3, 24% in HSE06-D3 and 19% in ωB97M-V. None of those adsorbates had In, so this case counts as unchecked. In 76 adsorptions of molecules on silicon and, less often, its oxide and nitride, mostly weak ones, the mean differences from our values corrected to CCSD(T) were 8% (0.05 eV) for r²SCAN+rVV10, 10% for rev-vdW-DF2, 12% for ωB97M-V, 15% for RPBE-D3 and 17% for HSE06-D3. In 70 random cases, two searches that were at least as thorough as this one differed by over 0.05 eV in five (by up to 1.2 eV, or about 50%), and in a sixth only one of them found a minimum with the molecule whole. So a lower structure is missed in a few per cent or more. In 25 cases, 1.3 to 2 times the area moved the energy by 0.02 eV on average (1%), and 0.19 at most. In 27 cases on nine crystalline faces, a slab half as thick again moved it by 0.01 eV on average (1%) and 0.08 at most, but on rutile TiO₂(110) the thickness moved it by up to 0.3 eV (12%).", "adsorption_energy_eV": {"r²SCAN+rVV10": -2.12, "rev-vdW-DF2": -1.74, "RPBE-D3": -1.64, "HSE06-D3": -2.24, "ωB97M-V": -2.14}, "agreement": "The 5 functionals agree on the sign. They span 0.60 eV, or 28% of r²SCAN+rVV10's value.", "log10_of_the_desorption_rate_per_s": {"about": "Only an estimate, which takes the binding energy for the barrier. Its prefactor of 1e16 per second is assumed, and could be off by two or three powers of ten. Each 0.1 eV of error in the energy is about another, and r²SCAN+rVV10 mostly binds too strongly, so the true rate is probably higher, and may lie outside the range. A reaction may come first.", "150 °C": {"r²SCAN+rVV10": -9, "range_over_the_functionals": [-11, -4]}, "300 °C": {"r²SCAN+rVV10": -3, "range_over_the_functionals": [-4, 2]}}, "in_r²SCAN+rVV10": {"geometry": {"about": "A bond here is a distance within 0.4 Å of the sum of two covalent radii, or 0.3 Å with H.", "binding": "Its In is bonded to 1 O of the surface; 2 of its C are each bonded to 1 Y of the surface.", "bonds_to_the_surface": {"adsorbate In (which had bonds to 3 C) to surface O (which had bonds to 3 Y)": {"ang": [2.17], "bond_index_ICOBI": [0.45]}, "adsorbate C (which had bonds to 3 H and 1 In) to surface Y (which had bonds to 5 O)": {"ang": [2.8, 2.85], "bond_index_ICOBI": [0.14, 0.13]}}, "height_of_its_lowest_C_over_the_outermost_O_ang": 1.55, "its_most_changed_bonds_free_and_adsorbed_ang": {"In–C": [[2.169, 2.251], [2.169, 2.25], [2.169, 2.155]], "C–H": [[1.09, 1.102], [1.089, 1.099], [1.091, 1.1], [1.093, 1.098]]}, "angles_free_and_adsorbed_deg": {"at its bonded In": [[119.3, 120.0, 120.7], [107.6, 119.0, 122.7]]}, "largest_move_in_the_slab_but_for_H_ang": {"Y": 0.09}, "shortest_distance_to_its_periodic_images_ang": 9.5}, "parts_of_the_energy_eV": {"straining_the_slab": 0.21, "straining_the_adsorbate": 0.32, "joining_the_two_in_those_shapes": -2.65}, "rVV10's_term_within_the_whole_eV": -0.42, "bader_charges_e": {"net_on_the_adsorbate's_atoms": -0.12, "at_its_closest_bonds_before_and_after": {"adsorbate In (which had bonds to 3 C)": [1.23, 1.34], "surface O (which had bonds to 3 Y)": [-1.46, -1.44], "adsorbate C (which had bonds to 3 H and 1 In)": [-0.38, -0.45], "surface Y (which had bonds to 5 O)": [2.19, 2.2]}}, "dipole_of_the_free_adsorbate_debye": 0.01, "shift_of_the_vacuum_level_on_adsorption_eV": 0.07, "other_relaxed_structures": [{"binding": "1 of its C is bonded to 1 Y of the surface; its In is bonded to 1 O of the surface.", "closest_bonds": ["adsorbate C (which had bonds to 3 H and 1 In) to surface Y (which had bonds to 5 O), 2.73 Å", "adsorbate In (which had bonds to 3 C) to surface O (which had bonds to 3 Y), 2.18 Å"], "energy_from_the_same_zero_eV": -2.01}, {"binding": "Its In is bonded to 1 O of the surface.", "closest_bonds": ["adsorbate In (which had bonds to 3 C) to surface O (which had bonds to 3 Y), 2.21 Å"], "energy_from_the_same_zero_eV": -1.88}], "structure": {"about": "In Å, from the slab's nearest atom, with z along the outward normal.", "cell_ang": [[14.966, 0.0, 0.0], [-7.483, 12.961, 0.0], [0.0, 0.0, 29.0]], "adsorbate": ["In 0.49 -0.39 2.08", "C -0.99 0.59 3.30", "H -0.95 0.26 4.33", "H -1.98 0.37 2.90", "H -0.84 1.67 3.26", "C 2.64 0.27 2.01", "H 3.05 0.07 3.00", "H 2.78 1.35 1.84", "H 3.27 -0.30 1.31", "C 0.46 -2.64 1.93", "H 0.61 -2.98 2.96", "H -0.48 -3.11 1.62", "H 1.28 -3.10 1.35"], "nearest_atoms_of_the_slab": ["O 0.00 0.00 0.00", "Y 1.97 0.89 -0.64", "Y 0.12 -2.12 -0.85", "O 1.80 3.04 -0.10", "O 2.27 -1.42 -1.03", "O -0.01 -4.32 -1.06", "O -3.71 -0.24 0.38", "O 3.98 1.57 -1.29", "Y 4.15 -2.62 -0.87", "O -1.69 2.74 0.06", "Y 3.87 3.82 -0.44", "Y 6.06 0.99 -0.49", "Y 1.66 -5.86 -0.88", "Y -2.03 0.67 -0.69", "O 5.59 -1.01 -1.42", "O -1.97 -1.61 -1.40", "O 3.64 -4.84 -0.99", "Y -1.78 -5.80 -0.67"]}}, "orbital_levels_from_the_vacuum_eV": {"about": "A thin slab's edges differ from a thick crystal's, and may be those of either face. An empty level within 1.2 eV of the vacuum is left out.", "r²SCAN+rVV10": {"clean_slab_over_the_whole_zone": {"highest_filled": -5.7, "lowest_empty": -2.19}, "free_adsorbate": {"highest_filled": -6.04, "lowest_empty": -1.29}, "with_the_adsorbate_on_the_mesh": {"highest_filled": -5.78, "lowest_empty": -2.23, "shares_of_those_on_the_adsorbate": [0.0, 0.06]}}, "HSE06": {"clean_slab_over_the_whole_zone": {"highest_filled": -6.37, "lowest_empty": -1.99}, "free_adsorbate": {"highest_filled": -6.61, "lowest_empty": -1.21}, "with_the_adsorbate_on_the_mesh": {"highest_filled": -6.46, "lowest_empty": -2.03, "shares_of_those_on_the_adsorbate": [0.0, 0.05]}}}, "runs_below": "They are those on the slab with its adsorbate, and any that ran out of memory. The references' had like inputs, and are left out with their warnings. The first steps were stopped after six on purpose, which the DFT code can call a failure.", "run_times": ["relaxations with a learned potential, and not DFT (133 atoms): 23 s on one shared H100.", "search for poses with the learned potential PET-MAD-S 1.6.0 and D3 (133 atoms): 1,871 s on 16 vCPUs (Intel Xeon).", "r²SCAN+rVV10 first steps from several poses in the DFT code, 3 runs (133 atoms): 355 to 865 s each on 8 vCPUs (AMD EPYC).", "r²SCAN+rVV10 relaxation, 4 runs (133 atoms): 82 to 581 s each on 8 vCPUs (AMD EPYC).", "r²SCAN+rVV10 single point, 3 runs (133 atoms): 214 to 385 s each on 16 vCPUs (AMD EPYC).", "rev-vdW-DF2 and RPBE single points (133 atoms): 99 s on 8 vCPUs (AMD EPYC).", "HSE06 single point (133 atoms): 20 s on one H200.", "ωB97M-V single point (133 atoms): 38 s on one H200."]}